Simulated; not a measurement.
{"material": "amorphous Hf₄₅Al₂₆Nb₂₃Si₆ oxide", "family": "amorphous high-κ oxides", "design": {"base": "Hf", "second": "Nb", "second_percent": 23, "third": "Al", "third_percent": 26, "fourth": "Si", "fourth_percent": 6, "nitrogen": 0}, "nominal_atomic_percent": {"Al": 8.71, "Hf": 15.08, "Nb": 7.71, "O": 66.5, "Si": 2.01}, "method": "One cell of this glass, which learned potentials quenched from the melt and DFT then relaxed. One cell's values scatter about the glass's. Springs kept the hot anions from pairing. So fast a quench leaves more disorder than a real glass has, and the composition may really crystallise or unmix. VASP then calculated the cells in r²SCAN+rVV10 at one k-point, without spin. A cell counts as relaxed if no force is over 0.15 eV/Å. A learned potential proposes how the ions follow a strain or a field, and directions in which it slides are pinned. That can leave one cell's modulus a fifth too high. The moduli are Voigt's averages, an upper bound. Neighbours are counted within 1.32 times the cation's usual distance to its three nearest anions, and their means are over the cations. The mean bond length averages each kind of bond's median. The formation energy is from the elements' crystals and molecules, whose runs had their own cutoff and k-meshes, with no correction. The electrons' responses are plain r²SCAN's. The spectrum is of independent electrons on a finer mesh, with the empty bands raised by HSE06's shift. Tauc's line is fitted where α is 30,000 to 200,000 per cm, and no gap is given where it ends well below the cells' lowest transitions. The index is at 633 nm, from ε∞ in a finite field, with that spectrum's dispersion.", "check_against_measurements": {"summary": "Against measurements on dense films and bulk glasses of oxides and oxynitrides, this method's mean error, and its root-mean-square error in a change, were: density 1% low and 5% (45 cases); Young's modulus 18% low and 21% (29 cases); index 1% high and 3% (34 cases); dielectric constant κ 3% low and 37% (76 cases); Tauc gap 13% low and 23% (31 cases, and 1 with no value). Over amorphous materials of all sorts, they were 1% high and 2% for 50 bond lengths, and 1% high and 13% for 53 coordination numbers. No formation energy or thermal conductivity was compared.", "properties": {"density": {"bar": "met", "least_change_taken_as_resolved": "12%"}, "Young's modulus": {"bar": "missed, with an error in a change of 21% (23% among films), against a bar of 11% and 64% for predicting no change", "least_change_taken_as_resolved": "26%"}, "refractive index": {"bar": "missed, with an error in a change of 4.1% among films, against a bar of 3.5% and 19% for predicting no change", "least_change_taken_as_resolved": "7%"}, "dielectric constant κ": {"bar": "missed, with an error in a change of 37% (45% among films), against a bar of 15% and 90% for predicting no change", "least_change_taken_as_resolved": "57%"}, "Tauc gap": {"bar": "missed, with an error in a change of 23%, against a bar of 9% and 39% for predicting no change", "least_change_taken_as_resolved": "26%"}, "mean bond length": {"bar": "missed, with an error in a change of 2.7% among films, against a bar of 2% and 22% for predicting no change", "least_change_taken_as_resolved": "4%"}, "mean coordination number": {"bar": "missed, with an error in a change of 13% (15% among films), against a bar of 10% and 69% for predicting no change", "least_change_taken_as_resolved": "17%"}}}, "atoms_in_the_cell": {"Al": 8, "Hf": 15, "Nb": 8, "O": 66, "Si": 2}, "density_g_per_cm3": 6.339, "youngs_modulus_gpa": 125.299, "mean_coordination": 5.848, "mean_bond_length_angstrom": 2.013, "formation_energy_ev_per_atom": -3.304, "static_dielectric_constant": 14.221, "refractive_index": 1.999, "tauc_gap_ev": 4.534, "bulk_modulus_gpa": 110.037, "shear_modulus_gpa": 47.816, "electronic_dielectric_constant": 3.864, "hse06_gap_between_levels_at_gamma_ev": 4.634, "failures": [], "structure_from_the_learned_potential": {"cubic_cell_side_angstrom": 10.759, "positions_angstrom": {"Al": [[10.341, 6.342, 10.583], [0.762, 6.815, 4.333], [5.38, 10.003, 4.265], [9.991, 5.99, 7.312], [9.882, 3.191, 7.549], [0.843, 4.376, 5.436], [8.746, 8.09, 1.208], [3.286, 7.902, 3.483]], "Hf": [[6.808, 8.051, 6.865], [6.729, 6.158, 3.67], [6.935, 5.832, 0.572], [10.751, 9.697, 3.203], [1.592, 7.968, 0.934], [8.0, 0.735, 6.117], [1.585, 4.408, 9.051], [3.647, 2.813, 6.342], [1.103, 4.29, 1.772], [3.178, 1.007, 3.212], [6.796, 4.263, 6.5], [4.676, 9.391, 1.115], [6.469, 2.092, 0.876], [0.459, 0.857, 5.693], [1.73, 1.276, 0.416]], "Nb": [[4.926, 4.01, 8.984], [3.786, 5.106, 4.047], [10.545, 10.046, 10.008], [9.355, 2.835, 0.131], [4.34, 7.227, 9.507], [9.049, 3.374, 3.748], [5.86, 2.355, 4.133], [7.454, 10.449, 9.466]], "O": [[5.772, 8.947, 5.539], [4.821, 6.84, 3.889], [4.589, 0.763, 4.719], [2.604, 4.357, 5.473], [7.015, 0.355, 4.24], [5.934, 5.175, 2.148], [1.399, 0.182, 9.542], [6.646, 3.58, 8.401], [8.548, 5.097, 3.909], [10.426, 1.229, 0.361], [0.599, 5.152, 3.563], [3.19, 8.558, 10.186], [7.273, 2.878, 2.9], [0.06, 5.809, 8.867], [10.174, 3.138, 9.249], [5.616, 5.615, 9.813], [7.004, 0.54, 7.78], [2.259, 1.486, 6.144], [9.688, 0.355, 4.409], [9.65, 1.599, 6.888], [9.974, 2.997, 2.164], [10.291, 8.172, 4.696], [0.285, 5.992, 5.901], [8.874, 4.582, 7.114], [10.608, 2.977, 4.897], [3.266, 0.194, 1.252], [0.763, 3.795, 7.215], [9.264, 7.566, 7.155], [7.864, 0.839, 1.749], [5.938, 10.734, 10.721], [4.842, 4.6, 7.039], [4.995, 7.655, 7.887], [3.928, 2.96, 4.104], [8.308, 9.463, 6.063], [2.579, 6.662, 4.584], [1.893, 2.325, 2.264], [3.236, 5.611, 9.147], [7.123, 8.822, 8.722], [1.749, 3.243, 10.665], [7.831, 2.718, 5.277], [0.193, 9.806, 6.558], [4.98, 2.846, 10.452], [10.188, 4.651, 0.512], [3.214, 3.131, 8.328], [5.621, 7.808, 0.122], [1.426, 8.141, 3.118], [1.433, 5.984, 0.44], [0.346, 8.25, 9.949], [10.366, 7.441, 1.467], [9.36, 10.526, 8.709], [7.531, 7.143, 2.12], [7.94, 1.692, 10.155], [8.77, 9.337, 2.695], [5.666, 2.383, 6.146], [8.699, 9.522, 0.11], [8.576, 6.759, 10.577], [3.483, 7.784, 1.717], [6.976, 6.284, 5.911], [7.638, 3.866, 0.514], [6.185, 9.602, 2.571], [5.163, 1.593, 2.41], [0.713, 9.928, 1.271], [3.026, 4.898, 2.45], [5.783, 4.421, 4.551], [1.449, 0.148, 3.955], [3.863, 9.576, 3.413]], "Si": [[9.793, 8.755, 6.168], [7.599, 10.454, 2.774]]}}, "structure_relaxed_by_dft": {"cubic_cell_side_angstrom": 10.755, "positions_angstrom": {"Al": [[10.503, 6.319, 10.41], [0.722, 6.778, 4.348], [5.231, 10.079, 4.406], [10.055, 5.975, 7.296], [9.845, 3.135, 7.514], [0.887, 4.28, 5.388], [8.73, 8.115, 1.221], [3.258, 7.974, 3.682]], "Hf": [[6.811, 8.079, 6.917], [6.716, 6.239, 3.621], [6.944, 5.888, 0.503], [10.529, 9.535, 3.177], [1.61, 8.048, 1.122], [7.885, 0.768, 6.034], [1.611, 4.088, 8.915], [3.778, 2.655, 6.184], [1.167, 4.27, 1.738], [2.97, 0.958, 3.499], [6.877, 4.289, 6.425], [4.649, 9.403, 0.9], [6.51, 2.214, 0.842], [0.334, 0.876, 5.584], [1.737, 1.169, 0.588]], "Nb": [[4.946, 3.928, 8.879], [3.79, 5.132, 4.094], [10.58, 10.023, 10.039], [9.421, 2.853, 0.082], [4.268, 7.078, 9.484], [9.118, 3.534, 3.658], [5.954, 2.459, 4.01], [7.487, 10.446, 9.455]], "O": [[5.813, 9.096, 5.664], [4.814, 6.883, 3.958], [4.603, 0.948, 4.781], [2.636, 4.287, 5.496], [6.905, 0.419, 4.189], [5.983, 5.194, 2.079], [1.47, 0.126, 9.627], [6.705, 3.608, 8.334], [8.564, 5.254, 3.83], [10.408, 1.208, 0.338], [0.549, 5.086, 3.543], [3.193, 8.476, 10.245], [7.412, 2.949, 2.764], [0.253, 5.717, 8.768], [10.308, 3.061, 9.178], [5.616, 5.541, 9.741], [7.007, 0.486, 7.799], [2.248, 1.544, 5.534], [9.509, 0.312, 4.491], [9.528, 1.577, 6.85], [10.03, 3.04, 2.069], [10.231, 8.129, 4.778], [0.298, 5.885, 5.876], [8.914, 4.587, 7.133], [10.585, 2.941, 4.81], [3.271, 0.12, 1.455], [0.762, 3.561, 7.093], [9.367, 7.572, 7.258], [7.67, 0.76, 1.653], [5.903, 10.676, 10.612], [4.853, 4.46, 6.912], [4.971, 7.582, 7.911], [4.039, 3.085, 4.098], [8.309, 9.475, 6.17], [2.548, 6.61, 4.649], [1.899, 2.321, 2.346], [3.216, 5.404, 9.15], [7.172, 8.76, 8.787], [1.802, 3.146, 10.682], [7.922, 2.828, 5.139], [0.223, 9.847, 6.557], [5.001, 2.765, 10.334], [10.317, 4.635, 0.37], [3.243, 2.937, 8.172], [5.576, 7.688, 0.069], [1.436, 8.138, 3.248], [1.375, 6.121, 0.657], [0.318, 8.155, 10.1], [10.32, 7.835, 1.875], [9.421, 10.526, 8.735], [7.421, 7.235, 2.034], [7.97, 1.716, 10.136], [8.51, 9.347, 2.767], [5.895, 2.341, 6.081], [8.727, 9.538, 0.137], [8.757, 6.738, 10.694], [3.517, 8.019, 1.917], [7.005, 6.34, 5.913], [7.711, 3.936, 0.403], [5.864, 9.662, 2.627], [5.206, 1.756, 2.385], [0.743, 10.009, 1.292], [3.039, 4.946, 2.477], [5.893, 4.483, 4.49], [1.157, 0.109, 3.825], [3.572, 9.656, 4.036]], "Si": [[9.801, 8.783, 6.247], [7.341, 10.443, 2.738]]}}, "run_times": ["melt and quench on the learned potential PET-MAD-S 1.6 (with VASP's single points, to correct its pressure), 6 runs (96 to 99 atoms): 6,571 to 7,420 s each on 4 vCPUs (AMD EPYC).", "r²SCAN+rVV10 relaxation in VASP, 6 runs (96 to 99 atoms): 323 to 1,221 s each on 16 vCPUs (AMD EPYC, Intel Xeon).", "r²SCAN response to a field in VASP, 4 runs (98 to 99 atoms): 1,898 to 2,838 s each on 16 vCPUs (AMD EPYC).", "r²SCAN+rVV10 force constants in VASP, 4 runs (98 to 99 atoms): 460 to 1,072 s each on 16 vCPUs (AMD EPYC, Intel Xeon).", "r²SCAN+rVV10 elastic constants in VASP, 6 runs (96 to 99 atoms): 1,086 to 1,754 s each on 16 vCPUs (AMD EPYC).", "HSE06 levels in VASP, 4 runs (98 to 99 atoms): 135 to 292 s each on 16 vCPUs (AMD EPYC, Intel Xeon).", "r²SCAN optical spectrum in VASP, 4 runs (98 to 99 atoms): 591 to 776 s each on 16 vCPUs (AMD EPYC)."]}